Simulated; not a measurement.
{"formula": "Mg", "space_group": "P6_3/mmc", "property": "the optical frequencies, with the atoms that move in each", "method": {"name": "lattice dynamics at Γ, starting from the crystal as relaxed in PBE0", "program": "our DFT code", "run_in": "PBE0", "as_run": ["Our DFT code calculated the vibrations at Γ from displacements in PBE0, for the relaxed crystal. No second code here has checked a metal's vibrations in a hybrid."], "in_general": "The harmonic frequencies at the zone centre of the primitive cell are calculated in the ground state's own method and magnetic order, for a metal or an insulator. They leave out the longitudinal shift, anharmonicity and the rest of the zone, so they can't show that a crystal is stable. Against 15 or more crystals' measurements, r²SCAN's and HSE06's highest frequency was typically 2 or 3% off, more if soft. Our DFT code gives the force constants, or VASP the forces on displaced atoms, from which our own scripts take them. The scripts impose the crystal's symmetry and the acoustic sum rule, and find the modes."}, "values": {"lowest_optical_vibration_at_Γ_in_cm⁻¹": 134, "highest_vibration_at_Γ_without_the_longitudinal_shift_in_cm⁻¹": 260}, "structure": {"cell": {"a": 3.197, "c": 5.13}, "sites": [["Mg", "2c", "1/3", "2/3", 0.25]], "relaxed_in": "PBE0", "starting_structure": "a measured one from the Crystallography Open Database"}, "notes_on_the_results": {"notes": ["Our DFT code calculated the vibrations at Γ from displacements in PBE0, for the relaxed crystal. No second code here has checked a metal's vibrations in a hybrid.", "Optical vibrations at Γ in cm⁻¹: 134 (×2), 260.", "The root mean square of all the frequencies at Γ, with the three acoustic ones as zero, is 132 cm⁻¹."]}, "run_times": {"this_calculation": ["Our DFT code, PBE0 finite-difference Γ-point phonons with their ground state (2 atoms, 5,733 k-points): 6.3 min on 32 vCPUs (Intel Xeon).", "Our DFT code, r²SCAN single point with band energies (2 atoms, 1,152 k-points, bands at 356 k-points): 3 s on 4 vCPUs (AMD EPYC).", "Together these used 3.4 vCPU-hours."]}}